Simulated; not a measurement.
{"formula": "TiP2", "space_group": "Pnma", "property": "surface energy and work function", "of": {"face": "(0 0 1)", "terminations": ["half a plane of P, with P at 0.66 Å beneath it as cut", "half a plane of P, with P at 0.81 Å and Ti at 1.04 Å beneath it as cut"]}, "method": {"name": "r²SCAN on a slab", "program": "dft", "known_error": "In our r²SCAN tests, work functions were 0.2 eV too low on average and up to 0.7 (37 faces of 16 crystals), and five elements' mean surface energies within 21% of measurement; compounds' are untested."}, "notes": ["The surface stress is rough: in our test on one face of a metal, it went from 0.8 to 1.9 N/m with the mesh and the thickness.", "The cut leaves half of one plane on each side, and a face that ends in a whole plane can have very different values.", "The cut breaks 29.1 Ti–P (2.53 to 2.66 Å) and 9.7 P–P (2.34 to 2.58 Å) bonds per nm², for the two new faces together.", "The slab's two sides differ, so its energy and stress are their means, and any pair of numbers is in the order of the terminations.", "The slab is bare and stoichiometric. A learned potential (PET-OMat) chose its cut and starting positions, from which r²SCAN relaxed it, with its middle held. A reconstruction may have been missed, and no other thickness was tried."], "caution": "Some of these results are doubtful; see the notes after them.", "values": {"mean_surface_energy_J_per_m2": 1.3, "work_function_eV": [5.1, 4.6], "mean_tensile_surface_stress_averaged_over_directions_N_per_m": 2.7, "outer_atoms_move_out_from_slab_middle_A": [{"P": 0.13}, {"P": 0.02}]}, "structure": {"cell": {"a": 6.158, "b": 3.351, "c": 8.268}, "sites": [["Ti", "4c", 0.2329, 0.25, 0.166], ["P", "4c", 0.0884, 0.25, 0.8624], ["P", "4c", 0.1208, 0.25, 0.46]], "relaxed_in": "r²SCAN", "starting_structure": "a calculated one from the Materials Project", "slab": {"atoms": 48, "thickness_A": 16.5, "surface_cell": {"a": 3.35, "b": 12.32, "gamma": 90.0}}}, "ground_state": {"method": "r²SCAN", "program": "dft", "energy_above_hull_meV_per_atom": 0, "magnetic_order": "none"}, "notes_on_the_results": {"notes": ["Relaxing moves P atoms by up to 1.2 Å, so the values are of a face that has rearranged, and may no longer end as it was cut.", "Another cut of this face gives 1.27 J/m², as the mean of its two sides."]}, "run_times": {"this_property": ["The learned potential PET-OMat, first guess at the structure, which DFT may not use (12 atoms): 12 s on 4 vCPUs (AMD EPYC).", "The learned potential PET-OMat, screening and relaxations of candidate slabs, 3 runs (at most 112 atoms): from 42 s (1 face) to 4.3 min (14 faces) on 16 vCPUs (AMD EPYC), summing to 5.9 min.", "r²SCAN relaxation in a fixed cell, 5 runs (cell with vacuum): from 23 s (24 atoms, 55 k-points, 6 steps) to 86 s (48 atoms, 33 k-points, 6 steps) on 16 vCPUs (AMD EPYC), summing to 4.9 min.", "r²SCAN single point, 9 runs: from 11 s (12 atoms, 1,224 k-points) to 83 s (48 atoms, 85 k-points, cell with vacuum) on 16 vCPUs (AMD EPYC), summing to 4.8 min.", "Together these used 4.2 vCPU-hours.", "These runs were for 5 cuts of its faces together."]}}